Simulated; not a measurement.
{"formula": "Ba2AmIrO6", "space_group": "Fm-3m", "property": "magnetic ordering temperature, exchange couplings and magnons", "method": {"name": "r²SCAN linear response, with a classical Monte Carlo", "program": "The DFT code and UppASD 6.0.2", "known_error": "Our tests had too few crystals with such spins to give its error, but a weak ferromagnet's temperature can be over ten times too high."}, "notes": ["These values belong to the calculated collinear order, which may well not be the real one, and another order would have others.", "The spins are turned slightly, with all the electrons free to relax, and the energy is mapped on E = −Σ J e·e over pairs of unit vectors, so a positive J favours parallel spins.", "The response is on a k-mesh of 729 points, with 112 empty bands and a smearing of 0.1 eV.", "The Curie–Weiss temperature is much rougher than an ordering temperature, and can have the wrong sign where couplings compete.", "The remaining notes are on the crystal's structure and ground state.", "Nearly all the compounds of Am from which the hull is built are copies of like elements' compounds, so a missing competing phase is likelier than usual.", "A partly filled 5f shell has several states in r²SCAN, and a calculation can end in one that is up to 0.1 eV per atom above the lowest, with another gap and another ranking of the magnetic orders. In our tests against measurement, r²SCAN bound trivalent americium too weakly, by about 0.8 eV for each Am atom, and tetravalent by 0.4. So it can make americium divalent where it really isn't.", "The ground state's moments on americium are the spins alone, without the orbital moments that spin–orbit coupling brings. In trivalent americium, the usual kind, the orbital moment cancels the spin, so americium may really have no moment.", "r²SCAN puts the filled 5f levels of americium too high and the empty ones too low, which can close a gap, and then makes its magnetic order unreliable.", "Without a U, r²SCAN can turn an insulating oxide or halide with moments into a metal.", "The magnetic orders were compared without spin–orbit coupling, which is strong on Ir, and can change which is lowest.", "r²SCAN can give a metal moments that are too large, or that the real one lacks, and can choose the wrong order."], "caution": "Some of these results are doubtful; see the notes after them.", "values": {"curie_temperature_K": null}, "structure": {"cell": {"a": 8.413}, "sites": [["Ba", "8c", 0.25, 0.25, 0.25], ["Am", "4a", 0, 0, 0], ["Ir", "4b", 0.5, 0.5, 0.5], ["O", "24e", 0.264, 0, 0]], "relaxed_in": "r²SCAN", "starting_structure": "a guess, made by putting other elements into another crystal's structure, with its cell estimated from like compounds, by learned potentials and a fit to DFT's volumes"}, "ground_state": {"method": "r²SCAN", "program": "dft", "energy_above_hull_meV_per_atom": 0, "magnetic_order": "ferrimagnetic"}, "notes_on_the_results": {"notes": ["Because of the f moments of Am, none of the figures below is given as a value.", "An oxide or a halide without a gap is often a false metal, whose couplings can be far from the real crystal's.", "In this calculation it is a metal. Its spins are Am 5.23 and Ir 1.23 μB, with what they induce around them. The moment on O (0.12 μB) counts as induced, and not as a spin. Spin–orbit coupling is left out, and the functional describes the f moments of Am badly, so what follows may be far from the truth.", "The chief couplings in meV, each with the first atom's number of such neighbours and how their spins lie: Am–Ir −32.6 (6 at 4.21 Å, opposed); Am–Am +1.3 (12 at 5.95 Å, parallel), +12.3 (6 at 8.41 Å, parallel); Ir–Ir +3.8 (12 at 5.95 Å, parallel).", "All of one atom's couplings add up to: Am +275, Ir +240 meV. In such a sum each counts as positive where it favours this order. The model fades them out between 7 and 14 Å, and each sum is of the faded ones, though the chief couplings are given whole. In the model, parallel spins lie 192 meV per spin above this order, with the structure held.", "In the model this order is stable against every small turn, so no spiral, canting or other order lies lower.", "In a classical Monte Carlo (UppASD) it orders at 804 K, against 998 K in mean field. The Curie–Weiss temperature is −20 K. In a ferrimagnet the Curie–Weiss temperature describes only the susceptibility far above the transition, and says little about the transition itself.", "Magnons, by UppASD's linear spin-wave theory without anisotropy: their band is 413 meV wide, and the stiffness D of ħω = Dq² is 1130 meV Å². That is an exchange stiffness A of 12 pJ/m. The higher magnons would be broadened by the electrons' spin flips."]}, "run_times": {"this_property": ["r²SCAN single point (10 atoms, 5×5×5 k-mesh, spin-polarised, light settings): 20 s on 4 vCPUs (Intel Xeon).", "r²SCAN single point with exchange couplings (10 atoms, 9×9×9 k-mesh, spin-polarised): 2.8 min on 16 vCPUs (AMD EPYC).", "UppASD, classical Heisenberg Monte Carlo temperature scan with the model's ground state and spin waves (2 spins and 170 couplings per cell, supercells of some thousands of spins): 19 s on 16 vCPUs (Intel Xeon).", "Together these used 51 vCPU-minutes."]}}